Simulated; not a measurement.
{"material": "amorphous Zr₇₉Ti₂₁ oxide", "nominal_atomic_percent": {"O": 66.67, "Ti": 7.0, "Zr": 26.33}, "how_its_cells_were_made": "The learned potential PET-MAD-S 1.6 cooled 6 melts of about 100 atoms (starting temperature 3200 to 3900 K) at 71 to 240 K/ps, with its pressure corrected to DFT's, to 45% of their starting temperature, and then to 300 K in a few ps. VASP, in r²SCAN+rVV10 without spin, then relaxed each glass's atoms and volume at 0 K. Springs kept the hot anions from pairing. So fast a quench leaves more disorder than a real glass has, and the composition may really crystallise or unmix.", "cell": "Number 2 of 6. One cell's values scatter about the glass's.", "atoms_in_the_cell": {"O": 66, "Ti": 7, "Zr": 26}, "structure": {"method": "A learned potential's quench, last relaxed in r²SCAN+rVV10 by our DFT code.", "cubic_cell_side_angstrom": 10.597, "positions_angstrom": {"O": [[10.13, 6.76, 9.34], [9.72, 3.76, 3.36], [0.54, 9.54, 0.17], [1.93, 2.49, 5.38], [0.96, 8.12, 2.47], [1.7, 10.44, 5.44], [2.09, 7.24, 9.63], [7.77, 7.92, 7.61], [2.81, 4.71, 8.96], [7.06, 8.24, 10.5], [3.79, 4.87, 6.24], [4.72, 7.42, 9.94], [7.69, 5.83, 10.25], [6.94, 1.35, 3.62], [8.33, 3.82, 8.83], [4.51, 3.42, 3.89], [5.04, 7.65, 7.45], [5.82, 2.58, 9.12], [4.61, 4.86, 1.52], [4.47, 8.69, 4.53], [9.25, 0.72, 1.6], [3.86, 5.91, 3.93], [6.76, 6.63, 2.26], [2.62, 7.12, 7.11], [6.41, 5.2, 7.53], [6.06, 10.46, 8.12], [5.74, 2.8, 6.52], [5.19, 5.01, 9.7], [8.74, 10.43, 9.3], [1.58, 3.24, 0.45], [7.3, 9.34, 5.39], [3.61, 7.73, 1.67], [9.94, 1.02, 3.95], [9.72, 6.12, 1.18], [10.14, 8.94, 4.42], [9.51, 3.12, 5.88], [4.33, 2.1, 0.63], [2.03, 3.16, 2.82], [9.55, 3.7, 0.73], [0.95, 4.92, 6.11], [4.34, 10.22, 2.42], [1.28, 9.14, 8.02], [9.9, 10.31, 6.76], [9.29, 6.45, 4.2], [4.72, 0.85, 5.03], [3.48, 2.31, 8.0], [10.2, 1.95, 9.45], [0.99, 5.44, 3.73], [6.24, 6.56, 5.0], [1.16, 1.41, 7.57], [9.14, 8.63, 1.45], [1.67, 5.85, 1.07], [0.22, 4.46, 8.78], [8.74, 5.42, 6.36], [7.05, 3.9, 4.67], [1.73, 0.08, 2.48], [5.98, 0.05, 0.08], [7.57, 1.98, 0.4], [6.77, 9.41, 2.25], [10.53, 7.38, 6.39], [6.91, 3.79, 2.11], [2.04, 1.08, 10.04], [8.06, 1.63, 7.46], [3.74, 9.73, 10.17], [2.04, 7.87, 4.79], [3.61, 10.3, 7.67]], "Ti": [[9.37, 4.98, 9.99], [9.99, 4.78, 5.06], [5.78, 2.48, 4.7], [0.64, 9.09, 6.28], [0.44, 7.31, 4.07], [8.42, 2.03, 9.28], [8.03, 7.08, 1.13]], "Zr": [[0.53, 7.53, 0.4], [10.4, 10.04, 2.67], [5.93, 10.06, 3.94], [7.99, 7.26, 5.61], [5.82, 3.47, 0.4], [7.73, 10.06, 7.35], [7.64, 3.69, 6.8], [2.6, 4.29, 4.56], [4.12, 6.98, 5.67], [2.92, 8.93, 3.1], [4.63, 4.06, 7.93], [3.11, 1.05, 6.3], [5.76, 5.19, 3.34], [0.07, 1.49, 5.73], [5.12, 8.93, 0.85], [0.38, 0.04, 9.13], [0.96, 6.2, 7.87], [3.4, 8.45, 8.53], [7.86, 10.21, 0.57], [4.63, 0.81, 9.26], [8.41, 2.46, 2.49], [2.54, 1.7, 1.4], [6.42, 6.83, 8.82], [1.59, 2.93, 9.02], [0.56, 4.37, 1.89], [3.51, 5.89, 0.16]]}}, "density": {"method": "The volume that VASP's r²SCAN+rVV10 gave after the learned potential's quench.", "known_error": "It was 4% from the measured density (root mean square) in 45 oxide glasses and dense films.", "g_per_cm3": 5.25}, "thermal_conductivity": {"method": "Calculated by the harmonic theory of Allen and Feldman, in r²SCAN+rVV10 without spin, by our plane-wave PAW DFT code. That relaxed the cell's atoms again at its volume, to 0.003 eV/Å, and found its force constants by perturbation theory, at 500 eV and Γ. They were interpolated to 4×4×4 wavevectors, with the long-ranged forces of the Born charges. A mode's diffusivity sums its couplings to the others by the heat flux, and we gave that sum's delta function a Gaussian's standard deviation of 1.2 meV, which is four spacings of the lower half of the modes. The modes have Bose–Einstein statistics, and the structure is frozen at every temperature. Anharmonicity, the long free paths of sound waves, any electrons' heat and a film's interfaces are left out.", "known_error": "It usually reads low, and it failed its check on films. For about 55 bulk oxide glasses at room temperature, it gave a median 0.8 of the measured value, and 0.65 to 1.1 for eight in ten. About a quarter of those were measured as diffusivities, which we multiplied by our own heat capacities. For 19 oxide and nitride films the median was 0.8 too, but that range was 0.5 to 1.6, and it predicted the changes between one laboratory's films no better than assuming none. In–Zn and In–Ga–Zn oxides read 0.45 to 0.75, and no oxide of Hf or Zr could be checked. Other temperatures are nearly unchecked, and the cold values can be much lower still, as Si₃N₄'s was at 100 K.", "at_300_k_w_per_m_k": 1.1, "along_x_y_and_z_at_300_k_w_per_m_k": [1.03, 1.19, 1.08], "by_temperature_w_per_m_k": {"100 K": 0.499, "150 K": 0.732, "200 K": 0.9, "250 K": 1.02, "300 K": 1.1, "400 K": 1.2, "500 K": 1.25, "600 K": 1.29}}, "dielectric_response": {"method": "Perturbation theory in r²SCAN+rVV10 by our DFT code, on a shifted 2×2×2 mesh, with the ions' part from the harmonic modes at Γ. One soft mode can dominate that part in a cell.", "known_error": "These weren't themselves checked against measurements. In 356 oxide cells both constants were a median 2% above those of a method in VASP, whose static constant erred by about 25% against measured oxides. That one was 1.6 to 1.8 times too high for five of nine films with much La or Zr, and only 0.4 to 0.6 of the four highest measured constants, those of Nb₂O₅, SrTa₂O₆, LaLuO₃ and a bismuth borate.", "electronic_dielectric_constant": 4.93, "static_dielectric_constant": 23.8, "mean_born_charges_e": {"O": -2.59, "Ti": 4.7, "Zr": 5.31}}, "notes_on_the_results": {"remarks": ["1 of the 6 melts showed Bragg peaks at first, and ended amorphous only when cooled again, faster."]}, "run_times": ["r²SCAN+rVV10 relaxation, perturbation theory with a field and Allen–Feldman sums in our DFT code (99 atoms): 486 s on 16 vCPUs (AMD EPYC)."]}